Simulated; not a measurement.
{"formula": "CrMn2Ru5", "space_group": "Cm", "property": "magnetic ground state among collinear orders", "method": {"name": "r²SCAN", "program": "dft", "known_error": "On metals of V to Ni other than oxides and halides in our tests, it told rightly whether a magnet has a net moment or is an antiferromagnet in 82 of 96, made strong magnets' net moments 14% too large on average, and gave moments to 13 of 22 that have no magnetic order. Its competing phases and elements may have used any of our builds. Put on one zero, their energies agreed within 0.13 meV per atom in nine of ten, but about one magnetic run in fifty ended in another state."}, "notes": ["The moments are spins alone, and a site's is that within a sphere whose radius is about 0.4 of its atom's shortest bond.", "A label such as Mn1 counts that element's sites, in the structure's order.", "r²SCAN puts the magnetic metals Cr, Fe and Co too low in energy beside many of their compounds, so one that has been made can seem unstable, most of all where that element is among its competing phases.", "Plain r²SCAN's moments in the antiferromagnetic metals that we tested were about right where the measured ones are large, but 1 to 2 μB too high where those are about 2 μB or less. Plain r²SCAN also gives moments, small or large, to many metals that have no magnetic order."], "caution": "Some of these results are doubtful; see the notes after them.", "structure": {"cell": {"a": 8.575, "b": 5.413, "c": 6.311, "beta": 132.83}, "sites": [["Cr", "2a", 0, 0, 0], ["Mn", "2a", 0.0832, 0, 0.6657], ["Mn", "2a", 0.5043, 0, 0.0017], ["Ru", "2a", 0.5907, 0, 0.6686], ["Ru", "4b", 0.2502, 0.249, 0.4958], ["Ru", "4b", 0.3365, 0.25, 0.1674]], "relaxed_in": "r²SCAN", "starting_structure": "a calculated one from the Alexandria database"}, "values": {"magnetic_order": "antiferromagnetic", "kind_of_order_is_decided_in_this_method": true, "net_moment_μB_per_formula_unit": 0.0, "site_moments_μB": {"Cr": [2.64, -2.64], "Mn1": [3.36, -3.36], "Mn2": [3.35, -3.35], "Ru1": [0.77, -0.77], "Ru2": [0.06, -0.06], "Ru3": [0.26, -0.26]}, "list_of_orders": [{"order": "the ground state's order (spins opposed in all of the Cr–Mn2 pairs at 2.74 Å, all of the Cr–Mn1 pairs at 2.75 Å, all of the Mn1–Mn2 pairs at 2.80 Å and none at 3.60 Å)", "energy_meV_per_magnetic_atom": -123}, {"order": "Cr opposed to Mn (spins opposed in all of the Cr–Mn2 pairs at 2.74 Å, all of the Cr–Mn1 pairs at 2.75 Å, none of the Mn1–Mn2 pairs at 2.80 Å and none at 3.60 Å)", "energy_meV_per_magnetic_atom": -97}, {"order": "spins opposed in all of the Cr–Mn2 pairs at 2.74 Å, none of the Cr–Mn1 pairs at 2.75 Å, all of the Mn1–Mn2 pairs at 2.80 Å and all at 3.60 Å", "energy_meV_per_magnetic_atom": -92}, {"order": "parallel spins on Cr, Mn1 and Mn2 with Ru1, Ru2 and Ru3 opposed", "energy_meV_per_magnetic_atom": 0}]}, "ground_state": {"method": "r²SCAN", "program": "dft", "energy_above_hull_meV_per_atom": 77}, "notes_on_the_results": {"notes": ["By their coarse meshes of k-points, the list's energies can be several meV off.", "Spins are opposed in all of the Cr–Mn1 pairs at 2.65 Å and in all of the Mn1–Mn2 pairs at 2.67 Å.", "This is the lowest state found from 25 collinear starts. The list's distances and energies, per Cr or Mn atom, are from rougher runs with fewer k-points, on the structure relaxed from parallel spins. With the two compared states relaxed and with the full k-points, this state lies 145 meV per Cr or Mn atom below the state whose large Cr and Mn spins are parallel. The list leaves out further states, from +6.2 up.", "The ground state leaves out spin–orbit coupling, which is strong on Ru, and can change or remove the moments, and with them the order and any gap."]}}